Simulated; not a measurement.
{"formula": "La3NiCu2", "space_group": "Pnma", "property": "orbital make-up of the electronic states", "method": {"name": "r²SCAN, with Löwdin's projections of the states", "program": "our DFT code", "known_error": "In our tests on 61 crystals, our DFT code and VASP agreed within 0.05 eV on a centre and 1 point on a share nine times in ten, but another choice of orbitals often changes a share by 10 to 60% of itself, and typically moves a centre by 0.1 eV, or by 0.3 for an early metal's d and 0.7 for a metal's p."}, "notes": ["Our DFT code projects the states on free atoms' orbitals, made orthogonal by Löwdin's method, and our own script averages over energy, so counts and shares are approximate.", "A shell's centre is the mean energy of the middle 80% of its filled states, over all its element's atoms, and its marks are the means around their 10% and 90% points. Its count includes its share of the bonds, so a formally empty shell has one too.", "Energies are from the Fermi level, and states are counted down to −12 eV, or −17 for La 5d. A shell may have gaps between its marks, so its centre is a mean and needn't be a level. Weight in a distant band can pull a mark far out, and the centre too.", "Densities of states are of both spins, and are converged to about 5%, except beside narrow peaks and in dips. Those at the Fermi level are averaged over about 0.1 eV, so beside a steep edge they take in its tail.", "The rest of the states lies in shells that aren't named, such as most elements' outer s, or in no orbital, as between the atoms. Most metals' empty p shells aren't projected on, so their neighbours' counts and shares take in part of that weight.", "The d shell of La is wide enough to take in part of the neighbours' states, so its weight in the filled states and at the Fermi level can be too high.", "The f shell of La is empty in the free atom, so its count is mixed in from other states, and its weight in the filled states and at the Fermi level depends much on the projection."], "structure": {"cell": {"a": 12.647, "b": 4.386, "c": 10.611}, "sites": [["La", "4c", 0.0609, 0.25, 0.1227], ["La", "4c", 0.2324, 0.25, 0.8008], ["La", "4c", 0.3935, 0.25, 0.0685], ["Ni", "4c", 0.1206, 0.25, 0.3728], ["Cu", "4c", 0.2878, 0.25, 0.5022], ["Cu", "4c", 0.4789, 0.25, 0.8053]], "relaxed_in": "r²SCAN", "starting_structure": "a calculated one from the Alexandria database"}, "values": {"filled_shells": {"La 5d": {"electrons_per_atom": 2.4, "centre_eV": -1.73, "lower_mark_eV": -3.9, "upper_mark_eV": -0.2}, "La 4f": {"electrons_per_atom": 0.2, "centre_eV": -1.58, "lower_mark_eV": -3.4, "upper_mark_eV": -0.2}, "Ni 3d": {"electrons_per_atom": 8.8, "centre_eV": -1.88, "lower_mark_eV": -2.9, "upper_mark_eV": -1.2}, "Cu 3d": {"electrons_per_atom": 9.7, "centre_eV": -3.18, "lower_mark_eV": -3.5, "upper_mark_eV": -2.6}}, "states_at_the_fermi_level_per_eV_per_atom": 0.92, "mean_states_per_eV_per_atom_in_ranges_from_the_fermi_level": {"−1.5 to 0 eV": 0.76, "−0.3 to 0 eV": 0.89, "0 to 0.3 eV": 0.95, "0 to 1.5 eV": 1.13}, "shares_at_the_fermi_level_percent": {"La 5d": 68, "La 4f": 6, "Ni 3d": 5, "Cu 3d": 3, "the rest": 18}, "states_at_the_fermi_level_per_eV_per_atom_of_its_element": {"La 5d": 1.24, "La 4f": 0.11, "Ni 3d": 0.3, "Cu 3d": 0.088}}, "ground_state": {"method": "r²SCAN", "program": "our DFT code", "energy_above_hull_meV_per_atom": 36, "magnetic_order": "none"}, "notes_on_the_results": {"notes": ["Within 1.5 eV of the Fermi level the density of states, per eV and atom and averaged over about 0.1 eV, is highest (1.38) at the upper end of that range. Within 1.5 eV of the Fermi level it is lowest (0.32) at −1.10 eV."]}, "run_times": {"this_property": ["Our DFT code, r²SCAN single point with density of states (24 atoms, 96 k-points, 630-point k-mesh for the density of states): 6.0 min on 16 vCPUs (Intel Xeon)."]}}